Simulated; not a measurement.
{"formula": "CaScSe2", "space_group": "P4/nmm", "property": "relaxed structure and formation energy", "method": {"name": "r²SCAN", "program": "dft", "known_error": "On compounds other than oxides and halides in our tests, it missed measured formation enthalpies by 0.06 eV per atom and volumes by 1.6% on average. Its competing phases and elements may have used any of our builds. Put on one zero, their energies agreed within 0.13 meV per atom in nine of ten, but about one magnetic run in fifty ended in another state."}, "notes": ["A learned potential took the relaxation's first steps, and DFT finished it. No distortion of lower symmetry was looked for, except any that an order of spins or orbitals brings, so the crystal may be unstable against one.", "The hull is built from a list of measured and predicted phases of these elements, in the same method. Most of those were relaxed by a learned potential and then loosely by DFT, which in a few left the potential's cell as it was.", "In our tests the cohesive energies of 22 transition metals missed by 0.4 eV per atom on average, and a compound carries its elements' errors in proportion.", "The states at the Fermi level are averaged over about 0.1 eV.", "A label such as Se1 counts that element's sites, in the structure's order.", "The formation energy is relative to fcc Ca, hcp Sc (ferromagnetic in r²SCAN, unlike the real metal; the moments lower that metal by about 40 meV per Sc atom) and trigonal Se.", "Our list of phases has no other structure of this formula, so none was compared."], "values": {"formation_energy_eV_per_atom": -2.014, "energy_above_hull_meV_per_atom": 66, "cohesive_energy_eV_per_atom": 4.81, "band_gap_eV": 0.0, "states_at_fermi_level_per_eV_per_atom": 0.35, "unenhanced_sommerfeld_coefficient_mJ_per_K2_per_mol_of_atoms": 0.83, "density_g_per_cm3": 4.39, "volume_Å3_per_atom": 22.98, "magnetic_order": "none", "dimensions_of_bonding": 3, "is_polar": false, "nearest_neighbours_Å": {"Sc–Se": 2.69, "Ca–Se": 2.84}, "neighbours": {"Ca": "6 Se (4 at 2.84, 1 at 2.88 and 1 at 3.00 Å) [CaSe₆ octahedron]", "Sc": "6 Se (1 at 2.69, 1 at 2.83 and 4 at 2.84 Å) [ScSe₆ octahedron]", "Se1": "5 Sc (1 at 2.69 and 4 at 2.84 Å) and 1 Ca at 2.88 Å", "Se2": "1 Sc at 2.83 Å and 5 Ca (4 at 2.84 and 1 at 3.00 Å)"}, "shortest_distances_of_other_pairs_Å": {"Sc–Sc": 3.89}, "lowest_mixture_of_other_formulas": [{"formula": "CaSe", "space_group": "Fm-3m", "share_of_atoms": 0.5, "formation_energy_eV_per_atom": -2.324, "structure_is_from": "the Materials Project"}, {"formula": "ScSe", "space_group": "P6_3/mmc", "share_of_atoms": 0.5, "formation_energy_eV_per_atom": -1.836, "structure_is_by_analogy": true}], "energy_above_that_mixture_meV_per_atom": 66}, "structure": {"origin_choice": 2, "cell": {"a": 4.016, "c": 11.398}, "sites": [["Ca", "2c", 0.25, 0.25, 0.1285], ["Sc", "2c", 0.25, 0.25, 0.6165], ["Se", "2c", 0.25, 0.25, 0.3808], ["Se", "2c", 0.25, 0.25, 0.8652]], "relaxed_in": "r²SCAN", "before_relaxation": {"source": "a calculated one from the Open Quantum Materials Database", "space_group": "P4/nmm", "origin_choice": 2, "cell": {"a": 4.015, "c": 11.391}, "sites": [["Ca", "2c", 0.25, 0.25, 0.1285], ["Sc", "2c", 0.25, 0.25, 0.6174], ["Se", "2c", 0.25, 0.25, 0.381], ["Se", "2c", 0.25, 0.25, 0.8656]]}}, "notes_on_the_results": {"notes": ["Through its 6 Se, Ca shares edges with 8 Ca and 4 Sc, and corners with 4 Ca (Ca–Se–Ca 177°) and 2 Sc. Through its 6 Se, Sc shares edges with 4 Ca and 8 Sc, and corners with 2 Ca and 4 Sc (Sc–Se–Sc 179°).", "The ScSe in the mixture lies 33 meV per atom below a measured form, which is in space group Fm-3m (COD 1537916).", "No lower state came from starting with parallel or opposed spins."]}, "run_times": {"relaxation_and_ground_state": ["The learned potential PET-MAD, first guess at the structure, which DFT may not use (8 atoms): 11 s on 4 vCPUs (AMD EPYC).", "r²SCAN single point, 11 runs: from 5 s (8 atoms, 50 k-points, spin-polarised) to 24 s (8 atoms, 243 k-points, spin-polarised, light settings) on 4 vCPUs, summing to 2.4 min.", "r²SCAN single point, 2 runs (16 atoms, 108 k-points, spin-polarised, light settings): 6 to 14 s each on 16 vCPUs (AMD EPYC).", "r²SCAN relaxation (8 atoms, 196 k-points, 5 steps): 10 s on 4 vCPUs (AMD EPYC).", "r²SCAN single point with band energies (8 atoms, 256 k-points, bands at 115 k-points): 25 s on 4 vCPUs (Intel Xeon).", "Together these used 18 vCPU-minutes."]}}